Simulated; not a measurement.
{"formula": "MoSe2", "space_group": "P6_3/mmc", "property": "core-level shift in X-ray photoemission", "of": {"line": "Mo 3d", "reference": "molybdenum, in space group 229"}, "method": {"name": "r²SCAN without spin–orbit coupling, with a core electron taken out of one atom in a supercell of 54 atoms, and the valence electrons relaxed (ΔSCF). Our own script subtracts the reference crystal's result", "program": "VASP 6.6.1, with our DFT code and pydefect 0.10.1 for a charged supercell's images", "known_error": "In our tests on 31 lines of mostly covalent crystals with a gap and no oxygen or halogen, it missed the measured shifts by 0.3 eV on average, usually too high, and by about 0.9 in diamond, AlN and ZnS, while in ionic oxides most shifts were about 1 eV too high."}, "notes": ["The hole leaves the supercell charged. The screening part includes a correction of +0.12 eV for its periodic images, with the electrons' permittivity of 6.5 to 15.9 that our DFT code gives in r²SCAN.", "Counted from the valence band's top, as the known error's measurements of such crystals are too, a shift tells as much of that top as of the atom's charge. Counted from the Fermi level, as most spectra are, the line would lie higher by up to that top's real distance from the conduction band. The top is r²SCAN's, whose error differs between kinds of state, so a small shift between two crystals with unlike tops may be the functional's.", "A positive shift is a higher binding energy than the reference's. The initial-state part is from the level's depth in the ground state, and the screening part is positive where the hole is screened less well than in the reference. Satellites, vibrations and surfaces are left out.", "The level's depth is from the crystal's own cell, and the screening part from two runs of the supercell with the same settings, with the hole and without. There the hole's atom is a species of its own, and the others may have softer PAW files.", "The reference was calculated at its measured structure.", "The remaining notes are on the crystal's structure and ground state.", "A real form can lie above another if it is made at high pressure or temperature. DFT can also misrank two forms, as r²SCAN puts rutile above anatase, and hcp Co above bcc."], "caution": "The crystal's structure or ground state is in some doubt; see the notes after the results.", "values": {"binding_energy_from_the_valence_band_top_eV": 228.23, "binding_energy_shift_eV": 0.33, "initial_state_part_eV": 0.2, "screening_part_eV": 0.13, "counted_from": "the valence band's top", "reference_counted_from": "the Fermi level"}, "structure": {"cell": {"a": 3.309, "c": 13.224}, "sites": [["Mo", "2b", 0, 0, 0.25], ["Se", "4f", "1/3", "2/3", 0.1248]], "relaxed_in": "r²SCAN+rVV10", "starting_structure": "a calculated one from the Materials Project"}, "ground_state": {"method": "r²SCAN+rVV10", "program": "our DFT code", "energy_above_hull_meV_per_atom": 6, "magnetic_order": "none"}, "repeats": [{"of": "a core-hole calculation", "report": ["Binding energies of Mo 3d5/2 by our DFT code in r²SCAN, with a hole in the same supercell and on the same scale: Mo 228.22 eV. Their zero is corrected by VASP's finer mesh of k-points, so this doesn't check where that lies. Less VASP's initial-state estimate, they leave a mean screening shift of +0.12 eV. Whether the crystal is treated as a metal is taken from VASP.", "The second screening shift is our DFT code's whole shift less VASP's initial-state estimate, so it includes any difference between the codes' ground-state levels."], "run_times": {"this_calculation": ["Our DFT code, r²SCAN ΔSCF core-level binding energy from a ground state and a core-hole run, 2 runs: 15 s (27 atoms, 4×4×4 k-mesh) and 2.2 min (54 atoms, 18 k-points) on 16 vCPUs (AMD EPYC)."]}}], "notes_on_the_results": {"notes": ["The remaining notes are on the crystal's structure and ground state.", "The crystal lies 6 meV per atom above another structure of this formula, one from the Materials Project in space group R3m.", "At its size, the gap in r²SCAN+rVV10 is typically 20 to 40% too narrow, by our tests, and can be under half the real one."]}, "run_times": {"this_property": ["Our DFT code, r²SCAN DFPT permittivity and Born charges with their ground state (6 atoms, 363 k-points, further k-points of its own for the field's response): 12 s on 16 vCPUs (AMD EPYC).", "pydefect, image-charge correction: 2 s on 4 vCPUs (AMD EPYC).", "Its runs, timed or not, include those on its reference."]}}